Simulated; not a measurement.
{"formula": "Ge2P2S6", "space_group": "Pc", "property": "point defect", "of": {"defect": "Br on S's site", "site": ["S", "2a", 0.9667, 0.2328, 0.5529]}, "method": {"name": "r²SCAN+rVV10 supercell at one k-point, searched from several starting structures in PBEsol, corrected for its size, and set against HSE06's band edges", "program": "VASP 6.6.1, with our DFT code for the band edges and the permittivity, and pydefect 0.10.1 for the correction"}, "notes": ["The remaining notes are on the crystal's structure and ground state.", "The gap in r²SCAN+rVV10 is typically 20 to 30% too narrow, by our tests."], "caution": "Some of these results are doubtful; see the notes after them.", "values": {"host_band_gap_eV": 2.89, "stable_charges": null, "transition_levels": [{"charges": "+1/0", "above_valence_band_eV": null, "below_conduction_band_eV": null}, {"charges": "0/-1", "above_valence_band_eV": null, "below_conduction_band_eV": null}], "formation_energy_with_fermi_level_at_valence_band_top_eV": {"+1": 0.04, "0": null, "-1": 2.78}, "formation_energy_with_fermi_level_in_mid_gap_eV": null, "growth_for_these_energies": {"favours_the_defect": "most", "chemical_potentials_from_elements_at_0_K_eV": {"Br": -1.08, "S": -0.36}, "in_equilibrium_with": ["the phases into which the crystal would decompose, in its place", "Br₂ gas at 1000 K and 1 bar", "elemental P", "solid PS (structure by analogy)"]}}, "structure": {"cell": {"a": 6.398, "b": 7.442, "c": 11.456, "beta": 123.29}, "sites": [["Ge", "2a", 0, 0.0947, 0], ["Ge", "2a", 0.4294, 0.3554, 0.4645], ["P", "2a", 0.8321, 0.1365, 0.2346], ["P", "2a", 0.8292, 0.3556, 0.3659], ["S", "2a", 0.0524, 0.4567, 0.8591], ["S", "2a", 0.2018, 0.0715, 0.3388], ["S", "2a", 0.4757, 0.4519, 0.276], ["S", "2a", 0.649, 0.0689, 0.7574], ["S", "2a", 0.6759, 0.2262, 0.0384], ["S", "2a", 0.9667, 0.2328, 0.5529]], "relaxed_in": "r²SCAN+rVV10", "starting_structure": "a guess, made by putting other elements into another crystal's structure, and relaxing or resizing it with learned potentials"}, "ground_state": {"method": "r²SCAN+rVV10", "program": "our DFT code", "energy_above_hull_meV_per_atom": 19, "magnetic_order": "none"}, "notes_on_the_results": {"notes": ["Charges from +1 to −1 were calculated, in a supercell of 60 atoms whose images lie 9.8 Å apart. There, at one mean-value k-point, away from Γ, VASP relaxed 13 defect structures with PBEsol, and then, with r²SCAN+rVV10, the best at each charge that the defect held. A relaxation stops, often at its first step in the second functional, once it is predicted to gain under 4 meV more in the first or 8 meV in the second, and that gain is counted. One that runs out of steps may have up to 50 meV left. The size correction (after Kumagai and Oba) uses a static permittivity of 9 to 21 by axis. Of three sites it is on the one that is lowest at a charge of +1, by 0.09 and 0.16 eV in PBEsol. Its other charges were started only there, and on another site its levels may differ. Of the six sites that S has, only three were calculated.", "Aligned by the mean electrostatic potential, HSE06's valence-band top lies 0.27 eV below r²SCAN+rVV10's, and its conduction-band bottom 0.27 eV above r²SCAN+rVV10's, whose gap is 2.35 eV with the supercell's settings. Unless it is said below, a deep level stays put while those edges move, so its depth changes by that edge's shift.", "The level (0/−1) isn't settled: at a charge of 0, the search for a trapped hole found only one that has at most a quarter of its orbital on any one atom, and whose depth this method can't give. Such a carrier can still be a small polaron that one atom shares with its neighbours. By r²SCAN or r²SCAN+rVV10, with the self-interaction taken out, most that we examined had over two thirds of their orbital on seven atoms. Whatever that state's energy, the charges +1 and −1 cross 1.37 eV above the valence-band top and 1.52 eV below the conduction-band bottom, so the acceptor level is at least that deep. The charge of +1 may not be stable at all, since the state at a charge of 0 may lie lower.", "At a charge of +1, it has 1 P at 2.29 Å, where S had 1 P at 2.03 Å. At a charge of −1, it has 2 Ge at 2.49 to 3.01 Å, where S had 1 P at 2.03 Å and 2 Ge at 2.55 to 3.14 Å (of which 1 P is now 3.61 Å away), and one P atom has moved 1.5 Å away from the defect's site.", "These energies put the crystal 19 meV per atom above its competing phases of other formulas, which is within the functional's error, so it is taken as level with them, which narrows the chemical potentials' range or fixes them.", "These further numbers aren't settled. A state at a charge of 0 isn't counted, since a carrier might trap itself more deeply. If it is counted, then by r²SCAN+rVV10's own states, at +1, 0 and −1, the metastable (0/−1) lies 1.28 eV above the valence-band top. At a charge of 0 the search for a trapped hole found one that is bound by 1.14 eV, but only 23% of it lies on its leading atom. The distortion that traps the hole costs 0.41 eV, so that its light would peak at 1.34 eV.", "There is only a bound on the energy at a charge of 0, so the levels on either side aren't settled, and nor is the energy in mid-gap.", "These numbers aren't settled, and are only for information. The charges that came out stable are +1 and −1. With the Fermi level at the valence-band top, the formation energy came out at 2.66 eV or less at a charge of 0. A bound isn't a run's energy, but that of the next charge with a weakly bound carrier added. Counted from the valence-band top, the runs put the level (+1/−1) at 1.37 eV. In mid-gap the formation energy came out at 1.33 eV.", "Br₂ is taken as no richer than at 1000 K and 1 bar, and all else is at 0 K. With the Fermi level less than 0.11 eV below the conduction-band bottom its energy is below zero, so it would form until it had pushed the Fermi level back. The supercell's shape and volume were held, and the strain around this Br reaches its images, so the formation energies may be too high or too low.", "Only the nearest neighbours are listed, so longer bonds may be left out. HSE06 often makes so wide a gap too narrow, by a few tenths of an eV or, in the widest, by over 2 eV, so levels may lie further from one edge or both than is given, and one just inside the true gap may be missed. The edges' error also passes into the formation energies of charged states, and of those with a shallow or localised carrier."], "on_the_method": {"known_error": "Twenty donors' levels were 0.15 eV from measured ones on average, but the seven deeper than 0.1 eV were 0.4 off and the worst 1.4; formation energies were 0.5 eV off for Schottky and Frenkel pairs, nearly all in halides, and a like calculation of neutral oxygen vacancies was 0.8 eV off."}}, "run_times": {"this_property": ["Our DFT code, r²SCAN single point (20 atoms, 24 k-points): 17 s on 4 vCPUs (AMD EPYC).", "Our DFT code, r²SCAN single point (20 atoms, 90 k-points): 13 s on 16 vCPUs (AMD EPYC).", "Our DFT code, r²SCAN single point with band energies, 2 runs (20 atoms, 24 k-points): 14 s (bands at 33 k-points) and 28 s (bands at 75 k-points) on 16 vCPUs (AMD EPYC).", "Our DFT code, r²SCAN single point with band energies (20 atoms, 24 k-points, bands at 9 k-points): 22 s on 4 vCPUs (AMD EPYC).", "Our DFT code, HSE06 single point with band energies (20 atoms, 24 k-points, bands at 3 k-points): 5.4 min on 16 vCPUs (AMD EPYC).", "Our DFT code, r²SCAN single point with band energies (20 atoms, 54 k-points, bands at 4 k-points): 7 s on 16 vCPUs (AMD EPYC).", "Our DFT code, r²SCAN DFPT Γ-point phonons, permittivity and Born charges with their ground state (20 atoms, 36 k-points, further k-points of its own for the field's response): 91 s on 16 vCPUs (AMD EPYC).", "pydefect, finite-size charge corrections, 40 runs: 2 to 6 s each on 4 vCPUs, summing to 2.2 min.", "Its runs, timed or not, include those on the perfect crystal, and any on an element, but not those behind its hull of competing phases."]}}